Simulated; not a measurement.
{"formula": "SrPbGeO5", "space_group": "C2/c", "property": "electric field gradients and quadrupole couplings", "method": {"name": "r²SCAN", "program": "dft", "known_error": "In our tests on 74 crystals, 83 quadrupole couplings of various elements lay typically 10% from the measured ones, and within 25% four times in five, though small ones can be far off."}, "notes": ["The gradients are for atoms at rest. Vzz is the tensor's principal value of largest size. A coupling is the size of eQVzz/h, for the isotope's tabulated quadrupole moment Q (Stone, IAEA, INDC(NDS)-0833, 2021). A site's number counts its element's sites in the structure's order.", "Spin–orbit coupling is left out, which can move the gradients at and beside Pb. In our tests it moved some heavy elements' by next to nothing, and Bi's in Bi₂Se₃ by over half.", "We haven't compared a gradient at Pb with measurement, so the known error doesn't cover it.", "The remaining notes are on the crystal's structure and ground state.", "The gap in r²SCAN is typically 20 to 30% too narrow, by our tests."], "values": {"sites": {"Sr": {"Vzz_1e21_V_per_m2": 11.1, "asymmetry": 0.51, "isotope": "87Sr", "quadrupole_coupling_size_MHz": 82.1, "highest_NQR_line_MHz": 13.4}, "Pb": {"Vzz_1e21_V_per_m2": -35.5, "asymmetry": 0.14}, "Ge": {"Vzz_1e21_V_per_m2": 2.51, "asymmetry": 0.56, "isotope": "73Ge", "quadrupole_coupling_size_MHz": 11.9, "highest_NQR_line_MHz": 1.93}, "O1": {"Vzz_1e21_V_per_m2": 13.0, "asymmetry": 0.74, "Vzz_axis": "along c", "isotope": "17O", "quadrupole_coupling_size_MHz": 8.05, "highest_NQR_line_MHz": 2.22}, "O2": {"Vzz_1e21_V_per_m2": 9.55, "asymmetry": 0.5, "Vzz_axis": "at 19° to its shortest bond (to Ge)", "isotope": "17O", "quadrupole_coupling_size_MHz": 5.91, "highest_NQR_line_MHz": 1.7}, "O3": {"Vzz_1e21_V_per_m2": 10.3, "asymmetry": 0.44, "Vzz_axis": "at 14° to its shortest bond (to Ge)", "isotope": "17O", "quadrupole_coupling_size_MHz": 6.36, "highest_NQR_line_MHz": 1.84}}}, "structure": {"cell": {"a": 7.026, "b": 9.586, "c": 7.42, "beta": 113}, "sites": [["Sr", "4e", 0, 0.3414, 0.25], ["Pb", "4a", 0, 0, 0], ["Ge", "4e", 0, 0.6846, 0.25], ["O", "4e", 0, 0.0895, 0.25], ["O", "8f", 0.1128, 0.2119, 0.6214], ["O", "8f", 0.1734, 0.4305, 0.9237]], "relaxed_in": "r²SCAN", "starting_structure": "a calculated one from the Alexandria database"}, "ground_state": {"method": "r²SCAN", "program": "dft", "energy_above_hull_meV_per_atom": 0, "magnetic_order": "none"}, "notes_on_the_results": {"notes": ["By Löwdin's projections, O1's p orbital along the axis of Vzz holds 1.44 electrons, and the two across it 1.77 each on average; O2's p orbital along the axis of Vzz holds 1.52 electrons, and the two across it 1.76 each on average; O3's p orbital along the axis of Vzz holds 1.50 electrons, and the two across it 1.77 each on average. These counts move charge from anions to cations, so they compare only between sites with like neighbours, and to about 0.03 electron. In our tests such counts followed large changes of a gradient, but not always those of about 10%."]}, "run_times": {"this_property": ["r²SCAN single point with electric field gradients (16 atoms, 180 k-points): 12 s on 16 vCPUs (Intel Xeon).", "r²SCAN single point (16 atoms, 180 k-points): 17 s on 16 vCPUs (Intel Xeon).", "Together these used 7.7 vCPU-minutes."]}}